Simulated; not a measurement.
{"formula": "MoCrIr6", "space_group": "P4/mmm", "property": "electric field gradients and quadrupole couplings", "method": {"name": "r²SCAN", "program": "dft", "known_error": "These runs use the DFT code's usual PAW data, as the ground state did."}, "notes": ["The gradients are for atoms at rest. Vzz is the tensor's principal value of largest size. A coupling is the size of eQVzz/h, for the isotope's tabulated quadrupole moment Q (Stone, IAEA, INDC(NDS)-0833, 2021). A site's number counts its element's sites in the structure's order.", "Spin–orbit coupling is left out, which can move the gradients at and beside Ir. In our tests it moved some heavy elements' by next to nothing, and Bi's in Bi₂Se₃ by over half.", "The gradients are those of the magnetic state, whose order, uneven filling of the orbitals or slight distortion can give a site a gradient or an asymmetry that the structure's symmetry forbids. Where it makes a site's atoms differ, the largest is given. An NQR line leaves out the hyperfine field of that order, which would split it.", "The remaining notes are on the crystal's structure and ground state.", "r²SCAN puts the magnetic metals Cr, Fe and Co too low in energy beside many of their compounds, so one that has been made can seem unstable, most of all where that element is among its competing phases.", "r²SCAN can give a metal moments that are too large, or that the real one lacks, and can choose the wrong order."], "caution": "Some of these results are doubtful; see the notes after them.", "values": {"sites": {"Mo": {"Vzz_1e21_V_per_m2": -0.91, "asymmetry": 0.0, "isotope": "95Mo", "quadrupole_coupling_size_MHz": 0.485, "highest_NQR_line_MHz": 0.145}, "Cr": {"Vzz_1e21_V_per_m2": -0.26, "asymmetry": 0.0, "isotope": "53Cr", "quadrupole_coupling_size_MHz": 0.934, "highest_NQR_line_MHz": 0.467}, "Ir1": {"Vzz_1e21_V_per_m2": 2.58, "asymmetry": 0.15, "Vzz_axis": "at right angles to c (towards a neighbouring Cr)", "isotope": "191Ir", "quadrupole_coupling_size_MHz": 50.9, "highest_NQR_line_MHz": 25.5}, "Ir2": {"Vzz_1e21_V_per_m2": -2.05, "asymmetry": 0.36, "Vzz_axis": "at right angles to c", "isotope": "191Ir", "quadrupole_coupling_size_MHz": 40.5, "highest_NQR_line_MHz": 20.7}}}, "structure": {"cell": {"a": 5.429, "c": 3.841}, "sites": [["Mo", "1a", 0, 0, 0], ["Cr", "1c", 0.5, 0.5, 0], ["Ir", "2f", 0, 0.5, 0], ["Ir", "4k", 0.2498, 0.2498, 0.5]], "relaxed_in": "r²SCAN", "starting_structure": "a calculated one from the Alexandria database"}, "ground_state": {"method": "r²SCAN", "program": "dft", "energy_above_hull_meV_per_atom": 9, "magnetic_order": "ferromagnetic"}, "notes_on_the_results": {"notes": ["At Ir2, a coarser mesh of k-points changes the gradient by 5%.", "By Löwdin's projections in the DFT code, Ir1's d orbitals hold 7.87 electrons, and dxy + dx²−y² − (dxz + dyz)/2 − dz² is −0.06, with z along the axis of Vzz; Ir2's d orbitals hold 7.87 electrons, and dxy + dx²−y² − (dxz + dyz)/2 − dz² is +0.04, with z along the axis of Vzz. These counts move charge from anions to cations, so they compare only between sites with like neighbours, and to about 0.03 electron. A positive imbalance makes Vzz more positive, but uneven p orbitals, which aren't counted, often outweigh it.", "The gradient at Ir1 and Ir2 is less sure than the known error says.", "At Mo and Cr, a coarser mesh of k-points may change the gradient by up to a quarter, or by 0.04 × 10²¹ V/m² where it is small."]}, "run_times": {"this_property": ["r²SCAN single point with electric field gradients (8 atoms, 3,388 k-points, spin-polarised): 40 s on 16 vCPUs (Intel Xeon).", "r²SCAN single point with electric field gradients on a coarser k-mesh as a check (8 atoms, 1,620 k-points, spin-polarised): 4.1 min on 4 vCPUs (Intel Xeon).", "r²SCAN single point (8 atoms, 784 k-points, spin-polarised): 1.7 min on 4 vCPUs (Intel Xeon).", "Together these used 34 vCPU-minutes."]}}